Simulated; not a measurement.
{"formula": "Rb2LiDyBr6", "space_group": "Fm-3m", "property": "dielectric response", "method": {"name": "r²SCAN perturbation theory for the field, and r²SCAN+rVV10 finite displacements for the vibrations, at 0 K", "program": "our DFT code", "known_error": "In our tests against measurements, in r²SCAN, electronic permittivities of main-group and closed-shell compounds were typically 4% too high (65 crystals), but no tested crystal had 4f in the core without being an oxide."}, "notes": ["The indices and the reflectance, at normal incidence, hold well below the gap and above the vibrations, and the polarisability is by Clausius and Mossotti's relation.", "Tensors have x along a and y in the plane of a and b, and a Born tensor is that of the atom at its site's listed position, with a row for each direction of the field.", "The listed frequencies are harmonic, at Γ and transverse, with each degenerate set given once, and a negative one is imaginary. Stability away from Γ wasn't calculated.", "The remaining notes are on the crystal's structure and ground state.", "Dy is calculated as trivalent, with its 4f electrons held in the core, so their moment and levels are left out. Its PAW file is pslibrary's, regenerated with an added f projector that was set by agreement with VASP.", "The gap in r²SCAN+rVV10 is usually too narrow, but the 4f levels that are left out, above all Pr's and Tb's, can really lie inside a wide gap, and make the real one narrower still."], "caution": "Some of these results are doubtful; see the notes after them.", "values": {"static_permittivity": null, "electronic_permittivity": 3.08, "ionic_permittivity": null, "refractive_index": 1.76, "principal_refractive_indices": [1.756, 1.756, 1.756], "birefringence": 0.0, "reflectance_below_the_gap": 0.075, "electronic_polarisability_Å3_per_formula_unit": 31.2, "static_permittivity_tensor": null, "electronic_permittivity_tensor": [[3.08, 0, 0], [0, 3.08, 0], [0, 0, 3.08]], "born_charges_e": [{"site": "Rb", "mean": 1.28}, {"site": "Li", "mean": 1.45}, {"site": "Dy", "mean": 3.59}, {"site": "Br", "mean": -1.27, "tensor": [[-2.13, 0, 0], [0, -0.84, 0], [0, 0, -0.84]]}], "infrared_active_frequencies_cm-1": [42, 77, 180, 234], "permittivity_that_each_adds": null, "other_optical_frequencies_cm-1": [-30, 42, 51, 87, 146, 192], "highest_polar_longitudinal_frequency_cm-1": 269}, "structure": {"cell": {"a": 10.848}, "sites": [["Rb", "8c", 0.25, 0.25, 0.25], ["Li", "4a", 0, 0, 0], ["Dy", "4b", 0.5, 0.5, 0.5], ["Br", "24e", 0.246, 0, 0]], "relaxed_in": "r²SCAN+rVV10", "starting_structure": "a calculated one from the Materials Project"}, "ground_state": {"method": "r²SCAN+rVV10", "program": "our DFT code", "energy_above_hull_meV_per_atom": 11, "magnetic_order_without_4f_moments": "none"}, "notes_on_the_results": {"notes": ["The static permittivity is too unsure to count as a result. A vibration at Γ is imaginary, at 30i cm⁻¹, so in r²SCAN+rVV10 the crystal would distort, unless zero-point motion or heat holds it. The ions' response holds only at a minimum. Moving the atoms along the vibration at 30i cm⁻¹ would lower the space group to I4/m, R-3 or C2/m, or further, depending on how its components are combined. As calculated, the static permittivity would be 11.7.", "The lowest optical vibration's kinetic energy is 100% Br, and the highest one's 95% Li.", "The structure's symmetry forbids piezoelectricity."]}, "run_times": {"this_property": ["Our DFT code, r²SCAN+rVV10 finite-difference Γ-point phonons with their ground state (10 atoms, 3×3×3 k-mesh): 2.8 min on 16 vCPUs (AMD EPYC).", "Our DFT code, r²SCAN DFPT permittivity and Born charges with their ground state (10 atoms, 3×3×3 k-mesh, 4×4×4 k-mesh for the field's response in a reduced basis, 8×8×8 k-mesh for the sum of the electric susceptibility): 2.7 min on 4 vCPUs (AMD EPYC).", "Together these used 55 vCPU-minutes."]}}